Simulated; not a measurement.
{"formula": "NiPt9Cu2", "space_group": "P4/mmm", "property": "altermagnetism and spin splitting", "method": {"name": "r²SCAN", "program": "dft", "known_error": "Its classing of a given order agreed with a second analysis for all 137 antiferromagnets in our tests, so it is as sure as the calculated order and structure."}, "notes": ["In the calculated order, spins are opposed in all of the Ni–Ni pairs at 3.86 Å and in none at 5.46 Å. The real crystal's pattern can be another.", "The values leave out spin–orbit coupling.", "The remaining notes are on the crystal's structure and ground state.", "r²SCAN can give a metal moments that are too large, or that the real one lacks, and can choose the wrong order."], "structure": {"cell": {"a": 3.861, "c": 11.576}, "sites": [["Ni", "1a", 0, 0, 0], ["Pt", "1c", 0.5, 0.5, 0], ["Pt", "2e", 0, 0.5, 0.5], ["Pt", "2h", 0.5, 0.5, 0.333], ["Pt", "4i", 0, 0.5, 0.1651], ["Cu", "2g", 0, 0, 0.3329]], "relaxed_in": "r²SCAN", "starting_structure": "a calculated one from the Alexandria database"}, "values": {"is_altermagnet": false, "largest_spin_moment_within_a_sphere_μB": 1.08}, "ground_state": {"method": "r²SCAN", "program": "dft", "energy_above_hull_meV_per_atom": 8, "magnetic_order": "antiferromagnetic"}, "notes_on_the_results": {"notes": ["It isn't an altermagnet, since a translation takes one spin's atoms to the other's, which makes the two spins' bands the same at every k-point. None of the orders that were searched is one."]}}